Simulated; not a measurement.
{"formula": "CsH3P2O7·H2O", "space_group": "P-1", "property": "electronic permittivity and Born charges", "method": {"name": "HSE06 perturbation theory, with the ions held, on the structure from r²SCAN", "program": "dft", "known_error": "In our tests of HSE06 on 19 crystals without moments, the electronic permittivity was typically 2% from the measured one, and at worst 35% too low, but no tested crystal was molecular or hydrogen-bonded."}, "notes": ["The indices and the reflectance, at normal incidence, hold well below the gap and above the vibrations, and the polarisability is by Clausius and Mossotti's relation. A single permittivity is a mean over directions, and the single index and the reflectance follow from the mean electronic permittivity. The principal indices are listed lowest first, and the birefringence is their spread.", "Tensors have x along a and y in the plane of a and b, and a Born tensor is that of the atom at its site's listed position, with a row for each direction of the field. An element's sites are numbered in the structure's order.", "The structure's stability wasn't tested in HSE06.", "The remaining notes are on the crystal's structure and ground state.", "The gap in r²SCAN is typically 20 to 30% too narrow, by our tests."], "caution": "The crystal's structure or ground state is in some doubt; see the notes after the results.", "structure": {"cell": {"a": 6.827, "b": 7.823, "c": 8.179, "alpha": 74.84, "beta": 69.09, "gamma": 88.64}, "sites": [["Cs", "2i", 0.1366, 0.3173, 0.1563], ["H", "2i", 0.1793, 0.7867, 0.1537], ["H", "2i", 0.2547, 0.0418, 0.5257], ["H", "2i", 0.2692, 0.5681, 0.4688], ["H", "2i", 0.3914, 0.7678, 0.8199], ["H", "2i", 0.4484, 0.6305, 0.7143], ["P", "2i", 0.2123, 0.2485, 0.6685], ["P", "2i", 0.3832, 0.8437, 0.2922], ["O", "2i", 0.024, 0.2974, 0.8067], ["O", "2i", 0.1657, 0.0627, 0.6469], ["O", "2i", 0.2404, 0.7002, 0.4613], ["O", "2i", 0.3086, 0.3813, 0.4857], ["O", "2i", 0.3274, 0.8459, 0.1247], ["O", "2i", 0.3531, 0.6464, 0.8294], ["O", "2i", 0.379, 0.0184, 0.3338], ["O", "2i", 0.3847, 0.2204, 0.7665]], "relaxed_in": "r²SCAN", "starting_structure": "a calculated one from the Materials Project"}, "values": {"electronic_permittivity": 2.24, "refractive_index": 1.5, "principal_refractive_indices": [1.479, 1.503, 1.509], "birefringence": 0.03, "reflectance_below_the_gap": 0.04, "electronic_polarisability_Å3_per_formula_unit": 13.7, "electronic_permittivity_tensor": [[2.26, -0.01, -0.03], [-0.01, 2.27, 0.01], [-0.03, 0.01, 2.2]], "born_charges_e": [{"site": "Cs", "mean": 1.33, "tensor": [[1.3, -0.06, -0.01], [-0.06, 1.31, -0.05], [0.01, 0, 1.4]]}, {"site": "H1", "mean": 0.96, "tensor": [[2.02, 0.71, -0.36], [0.46, 0.5, -0.08], [-0.2, -0.06, 0.36]]}, {"site": "H2", "mean": 0.8, "tensor": [[0.34, -0.07, -0.09], [-0.19, 0.83, 0.94], [-0.17, 0.47, 1.23]]}, {"site": "H3", "mean": 0.94, "tensor": [[0.38, -0.12, 0.03], [-0.31, 2.09, -0.27], [0.11, -0.59, 0.36]]}, {"site": "H4", "mean": 0.46, "tensor": [[0.43, 0.07, 0], [0.09, 0.51, -0.04], [-0.02, -0.03, 0.42]]}, {"site": "H5", "mean": 0.5, "tensor": [[0.45, -0.07, -0.14], [-0.05, 0.38, 0.13], [-0.16, 0.18, 0.65]]}, {"site": "P1", "mean": 3.34, "tensor": [[3.72, -0.17, 0.05], [-0.09, 3.15, -0.26], [-0.11, 0.13, 3.16]]}, {"site": "P2", "mean": 3.4, "tensor": [[3.73, -0.22, 0.15], [0.12, 3.54, -0.14], [0.16, -0.07, 2.93]]}, {"site": "O1", "mean": -1.58, "tensor": [[-2.1, 0.03, 0.61], [0.04, -1.22, -0.22], [0.4, -0.28, -1.42]]}, {"site": "O2", "mean": -1.4, "tensor": [[-0.96, -0.22, 0.04], [-0.12, -1.99, -0.54], [0.09, -0.42, -1.25]]}, {"site": "O3", "mean": -1.49, "tensor": [[-1.02, -0.08, 0.19], [-0.03, -2.06, 0.6], [0.15, 0.68, -1.37]]}, {"site": "O4", "mean": -1.59, "tensor": [[-1.08, 0.07, 0.07], [0.11, -1.93, 0.53], [0.15, 0.48, -1.77]]}, {"site": "O5", "mean": -1.49, "tensor": [[-2.13, -0.54, -0.43], [-0.37, -1.0, -0.1], [-0.3, -0.11, -1.33]]}, {"site": "O6", "mean": -0.95, "tensor": [[-0.99, 0.01, 0.05], [-0.01, -0.89, -0.02], [0.05, -0.05, -0.97]]}, {"site": "O7", "mean": -1.53, "tensor": [[-1.09, 0.1, 0.02], [-0.02, -2.15, -0.45], [0.02, -0.26, -1.34]]}, {"site": "O8", "mean": -1.71, "tensor": [[-3.0, 0.54, -0.19], [0.43, -1.06, -0.03], [-0.17, -0.07, -1.07]]}]}, "ground_state": {"method": "r²SCAN", "program": "dft", "energy_above_hull_meV_per_atom": 20, "magnetic_order": "none"}, "notes_on_the_results": {"notes": ["The remaining notes are on the crystal's structure and ground state.", "The crystal lies 20 meV per atom above another structure of this formula, one from the Materials Project in space group P2_1/c."]}, "run_times": {"this_property": ["HSE06 single point (32 atoms, 8 k-points): 18 s on 16 vCPUs (Intel Xeon).", "HSE06 DFPT permittivity and Born charges with their ground state (32 atoms, 8 k-points, further k-points of its own for the field's response): 1.8 min on 16 vCPUs (Intel Xeon).", "Together these used 34 vCPU-minutes."]}}